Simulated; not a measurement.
{"formula": "AgI", "space_group": "P6_3mc", "property": "an insulator's quasiparticle gap, as photoemission measures it", "method": {"name": "a repeat of G₀W₀, starting from the crystal as relaxed in r²SCAN+rVV10", "program": "VASP 6.6.1", "settings": {"start": "r²SCAN"}, "as_run": ["G₀W₀ was repeated only on a coarser k-mesh and with the smaller bases, with no estimate of the repeat's own error. The corrections for finer meshes and for the largest basis are our DFT code's in both results, and are unchecked."], "by_quantity": ["band gap, least direct gap: G₀W₀ from r²SCAN"], "the_first_calculation_in_general": "One step of many-body perturbation theory corrects a starting functional's band edges for screened exchange and correlation. Excitons, phonons and spin–orbit coupling, which usually lower absorption edges, are left out. Started from r²SCAN it averaged 0.1 eV above 24 simple solids' measured gaps, and started from HSE06 0.3, scattering by 0.2. From r²SCAN, shallow filled d levels left gaps too narrow, by 1.4 eV in CuCl and 0.5 in ZnO, probably partly because our basis is incomplete. Our DFT code calculates the quasiparticle levels. Our own scripts extrapolate them in plane waves and k-points, interpolate the corrections onto the crystal's denser bands, and for heavy atoms may estimate spin–orbit coupling from its effect in r²SCAN."}, "notes": ["VASP repeated G₀W₀ from r²SCAN on the ground state's structure, with its own PAW files, on 4 k-points. VASP also repeated the runs that extrapolate the basis, up to a cutoff of 260 eV in the screening, on a coarse mesh. The corrections for finer meshes and higher cutoffs are our DFT code's."], "caution": "Some of these results are doubtful; see the notes after them.", "values": {"band_gap_by_G₀W₀_from_r²SCAN_in_eV": 2.97, "least_direct_gap_by_G₀W₀_from_r²SCAN_in_eV": 2.97, "excess_of_the_least_direct_gap_over_the_band_gap_by_G₀W₀_from_r²SCAN_in_eV": 0}, "structure": {"cell": {"a": 4.605, "c": 7.538}, "sites": [["Ag", "2b", "1/3", "2/3", 0], ["I", "2b", "1/3", "2/3", 0.3742]], "relaxed_in": "r²SCAN+rVV10", "starting_structure": "a measured one from the Crystallography Open Database"}, "notes_on_the_results": {"notes": ["Band gap by G₀W₀: 2.97 eV with VASP's runs in place of those of our DFT code, against 2.82 from our DFT code alone.", "G₀W₀ was repeated only on a coarser k-mesh and with the smaller bases, with no estimate of the repeat's own error. The corrections for finer meshes and for the largest basis are our DFT code's in both results, and are unchecked."]}, "run_times": {"this_calculation": ["VASP, G₀W₀@r²SCAN quasiparticle energies with their ground state, 2 runs (4 atoms, 4 k-points): 62 s (352 bands, 100 eV screening cutoff) and 2.1 min (704 bands, 165 eV screening cutoff) on 16 vCPUs (AMD EPYC).", "VASP, G₀W₀@r²SCAN quasiparticle energies with their ground state (4 atoms, 4 k-points, 1,380 bands, 260 eV screening cutoff): 7.3 min on 60 vCPUs (AMD EPYC).", "Together these used 8.2 vCPU-hours."]}}